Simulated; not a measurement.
{"formula": "Mg2MnSnO6", "space_group": "R3", "property": "piezoelectric response", "method": {"name": "r²SCAN+U (U = 1.7 eV on Mn), from the Berry phases and stresses of strained cells, the Born charges and the vibrations at Γ, at 0 K, with those charges from Berry phases, and with the electronic permittivity in HSE06, in its magnetic order", "program": "dft", "known_error": "In our tests of r²SCAN on three crystals like wurtzite, d₃₃ was 2 to 20% from the measured one, and a soft crystal's coefficients, or those whose electrons' and atoms' parts largely cancel, can be much further off; none of those tests was on a magnet."}, "notes": ["Perturbation theory here doesn't take r²SCAN with spin, so the electronic permittivity, on which k² and g rest in part, is HSE06's. In our tests HSE06's electronic permittivity was 5% below the measured one in MnO, and 7 to 25% below PBEsol+U's in four oxides.", "The coefficients are the independent ones of one domain, in Voigt's notation, with x along a and y in the plane of a and b. e is for a held strain, and d for a free crystal. Both change sign in the inverted crystal.", "The values leave out spin–orbit coupling.", "The remaining notes are on the crystal's structure and ground state.", "In our tests on oxides, the gap in r²SCAN with a U missed measured ones by 0.5 eV on average, and was about as often too wide as too narrow.", "r²SCAN+U can choose the wrong magnetic order, or give one to a crystal that really has none."], "structure": {"cell": {"a": 5.111, "c": 13.644}, "sites": [["Mg", "3a", 0, 0, 0], ["Mg", "3a", 0, 0, 0.4959], ["Mn", "3a", 0, 0, 0.7028], ["Sn", "3a", 0, 0, 0.2087], ["O", "9b", 0.0383, 0.3402, 0.7721], ["O", "9b", 0.0465, 0.6753, 0.2769]], "relaxed_in": "r²SCAN+U (U = 1.7 eV on Mn)", "starting_structure": "a calculated one from the Alexandria database"}, "values": {"largest_longitudinal_e_C_per_m2": 0.39, "largest_longitudinal_d_pC_per_N": 2.2, "largest_shear_d_pC_per_N": 3.5, "size_of_hydrostatic_d_pC_per_N": 0.3, "largest_longitudinal_g_mV_m_per_N": 16.6, "largest_thickness_coupling_k2_percent": 0.4, "largest_shear_thickness_coupling_k2_percent": 1.2, "largest_clamped_film_e31f_C_per_m2": 0.55, "largest_harvesting_figure_GPa": 2.5, "e_C_per_m2": {"e11": -0.29, "e14": -0.04, "e15": 0.25, "e22": 0.09, "e31": -0.32, "e33": 0.39}, "d_pC_per_N": {"d11": -1.3, "d14": -0.3, "d15": 2.0, "d22": 0.4, "d31": -1.3, "d33": 2.2}, "elastic_constants_GPa": {"C11": 337, "C12": 125, "C13": 118, "C33": 308, "C44": 116, "C14": -0.2, "C15": -5.1}}, "ground_state": {"method": "r²SCAN+U", "program": "dft", "energy_above_hull_meV_per_atom": 63, "magnetic_order": "ferromagnetic"}, "notes_on_the_results": {"notes": ["The longitudinal e is largest in size along c, at +0.39 C/m². Of that, +0.24 comes from the electrons with the atoms held, and +0.15 from the atoms' shifts, to which the vibration at 308 cm⁻¹ (71% Mg, 15% O and 12% Mn, by kinetic energy) gives +0.31.", "A plate's most nearly longitudinal thickness vibration has a coupling k² of up to 0.4%, with the plate's normal along c. Along it, the static permittivity with the cell held is 15.1, and the stiffness against stretching is 308 GPa. A shear thickness vibration's k² is up to 1.2%, with the normal along (x, y, z) = (−0.65, −0.65, 0.38). Its motion is along (x, y, z) = (−0.22, 0.65, 0.73), with an e of 0.39 C/m² in size and a stiffness at zero field of 113 GPa. The static permittivity along that normal is 12.4.", "In a film that its substrate holds in the plane, the transverse coefficient e₃₁,f, which is the charge on its faces for a stretch in the plane, is up to 0.55 C/m² in size, with the film's normal along (x, y, z) = (−0.53, 0.00, 0.85). With that normal, e₃₁,f is −0.55 C/m² for a stretch along (x, y, z) = (−0.14, 0.99, −0.09), against −0.22 for one across that. Of the −0.55, −0.24 comes from the electrons with the atoms held, and −0.31 from the atoms' shifts, to which the vibration at 308 cm⁻¹ (71% Mg, 15% O and 12% Mn, by kinetic energy) gives −0.26. The harvesting figure e₃₁,f²/ε is up to 2.5 GPa, with the normal along (x, y, z) = (0.32, 0.65, 0.70), where the film's relative permittivity is 13.5.", "In size, the largest longitudinal d is 2.2 pC/N, along c. The largest voltage coefficient g of a plate with electrodes on its faces, which is d over the free crystal's permittivity, both along its normal, is 16.6 mV m/N, along c. The largest shear coefficient of any cut is 3.5 pC/N in size, with the field along (x, y, z) = (0.79, 0.00, 0.61), and the shear in a plane that contains the field. The hydrostatic coefficient, which is the polarisation that an equal pressure on all sides gives, is 0.3 pC/N in size. For a field along the polar axis, in whichever sense gives the larger result, the least of the three principal strain coefficients is −1.3 pC/N.", "For comparison, the crystal was relaxed again and calculated wholly in PBEsol, with a U of 3.9 eV on Mn. Its volume there is 0.6% larger. Its gap on the k-mesh is then 1.84 eV. That gives a largest longitudinal e of 0.39 C/m² and d of 2.6 pC/N. That relaxation, and any run in PBEsol with phonons or Berry phases, count in this record's times, but not in its values."]}, "run_times": {"this_property": ["r²SCAN+U finite-difference Γ-point phonons with their ground state (10 atoms, 162 k-points, spin-polarised): 3.4 min on 16 vCPUs (Intel Xeon).", "r²SCAN+U single point with Berry-phase polarisation, 6 runs (10 atoms, spin-polarised): from 26 s (6×6×6 k-mesh) to 59 s (5×5×5 k-mesh) on 4 vCPUs (Intel Xeon), summing to 3.9 min.", "r²SCAN+U single point with Berry-phase polarisation, 20 runs (10 atoms, 6×6×6 k-mesh, spin-polarised): 7 to 33 s each on 16 vCPUs, summing to 6.0 min.", "HSE06 single point (10 atoms, 50 k-points, spin-polarised): 11 s on 16 vCPUs (AMD EPYC).", "HSE06 DFPT permittivity and Born charges with their ground state (10 atoms, 50 k-points, further k-points of its own for the field's response, spin-polarised): 94 s on 16 vCPUs (Intel Xeon).", "PBEsol+U single point, 2 runs (10 atoms, spin-polarised): 11 s (98 k-points) and 33 s (432 k-points) on 4 vCPUs (Intel Xeon).", "PBEsol+U relaxation (10 atoms, 98 k-points, spin-polarised, 6 steps): 20 s on 4 vCPUs (Intel Xeon).", "PBEsol+U single point with band energies (10 atoms, 432 k-points, bands at 93 k-points, spin-polarised): 12 s on 16 vCPUs (AMD EPYC).", "PBEsol+U single point with band energies, 3 runs (10 atoms, 432 k-points, spin-polarised): from 37 s (bands at 55 k-points) to 38 s (bands at 15 k-points) on 4 vCPUs (Intel Xeon), summing to 1.9 min.", "PBEsol+U DFPT Γ-point phonons, permittivity and Born charges with their ground state (10 atoms, 162 k-points, further k-points of its own for the field's response, spin-polarised): 58 s on 16 vCPUs (Intel Xeon).", "PBEsol+U single point with Berry-phase polarisation (10 atoms, 7×7×7 k-mesh, spin-polarised): 24 s on 4 vCPUs (Intel Xeon).", "PBEsol+U single point with Berry-phase polarisation, 4 runs (10 atoms, 7×7×7 k-mesh, spin-polarised): 10 to 27 s each on 16 vCPUs, summing to 90 s.", "Together these used 4.2 vCPU-hours."]}}